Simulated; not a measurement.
{"formula": "BaSiN2", "space_group": "Cmce", "property": "point defect", "of": {"defect": "interstitial N"}, "method": {"name": "r²SCAN supercell at one k-point, searched from several starting structures in PBEsol, relaxed in VASP, given its energies by single points in our DFT code, corrected for its size, and set against HSE06's band edges", "program": "VASP 6.6.1 for the supercells' structures, with our DFT code for their energies, our DFT code for the band edges and the permittivity, and pydefect 0.10.1 for the correction", "known_error": "This sort of defect wasn't checked systematically, but donors' levels deeper than 0.1 eV were 0.4 eV from measured ones on average, and anion vacancies' 0.6 eV; formation energies were 0.5 eV off for Schottky and Frenkel pairs, nearly all in halides, and a like calculation of neutral oxygen vacancies was 0.8 eV off. All those tests but the oxygen vacancies' had VASP's energies for the supercells, and not our DFT code's. The cells weren't relaxed again in our DFT code, which would usually change the energies only slightly. A capture's relaxation and emission peak are more sensitive to that."}, "notes": ["The remaining notes are on the crystal's structure and ground state.", "The gap in r²SCAN is typically 20 to 30% too narrow, by our tests."], "caution": "Some of these results are doubtful; see the notes after them.", "values": {"host_band_gap_eV": 4.12, "stable_charges": [2, 1, 0, -1, -3], "transition_levels": [{"charges": "+2/+1", "above_valence_band_eV": 0.16, "below_conduction_band_eV": 3.96}, {"charges": "+1/0", "above_valence_band_eV": 0.92, "below_conduction_band_eV": 3.21}, {"charges": "0/-1", "above_valence_band_eV": 1.8, "below_conduction_band_eV": 2.32}, {"charges": "-1/-3", "above_valence_band_eV": 3.04, "below_conduction_band_eV": 1.08}], "formation_energy_with_fermi_level_at_valence_band_top_eV": {"+3": 3.18, "+2": 2.51, "+1": 2.67, "0": 3.59, "-1": 5.38, "-2": 8.81, "-3": 11.46}, "formation_energy_with_fermi_level_in_mid_gap_eV": 3.32, "growth_for_these_energies": {"favours_the_defect": "most", "chemical_potentials_from_elements_at_0_K_eV": {"N": -1.03}, "in_equilibrium_with": ["N₂ gas at 1000 K and 1 bar"]}, "opposite_growth": {"chemical_potentials_from_elements_at_0_K_eV": {"N": -2.21}, "in_equilibrium_with": ["solid BaSi from the Materials Project"], "adds_to_formation_energy_eV": 1.18}, "unpaired_electrons": {"+2": 1, "+1": 2, "0": 1, "-1": 0, "-3": 0}, "capture_of_a_carrier": {"charge_before": 0, "captures": "electron", "zero_phonon_line_eV": 2.32, "relaxation_energy_eV": 0.7, "mean_phonon_energy_meV": 80, "huang_rhys_factor": 8.7, "classical_barrier_to_nonradiative_capture_eV": 0.95, "emission_peak_if_radiative_eV": 1.63, "emission_width_at_300_K_eV": 0.58}}, "structure": {"cell": {"a": 5.612, "b": 11.447, "c": 7.594}, "sites": [["Ba", "8f", 0, 0.1639, 0.0639], ["Si", "8f", 0, 0.0487, 0.6402], ["N", "8e", 0.25, 0.4045, 0.25], ["N", "8f", 0, 0.1012, 0.4201]], "relaxed_in": "r²SCAN", "starting_structure": "a measured one from the Crystallography Open Database"}, "ground_state": {"method": "r²SCAN", "program": "our DFT code", "energy_above_hull_meV_per_atom": 0, "magnetic_order": "none"}, "notes_on_the_results": {"notes": ["Charges from +3 to −3 were calculated, in a supercell of 64 atoms whose images lie 9.9 Å apart. There, at one mean-value k-point, away from Γ, VASP relaxed a range of defect structures with PBEsol, and then, with r²SCAN, the best at each charge that the defect held. A relaxation stops, often at its first step in the second functional, once it is predicted to gain under 4 meV more in the first or 8 meV in the second, and that gain is counted. One that runs out of steps may have up to 50 meV left. The size correction (after Kumagai and Oba) uses a static permittivity of 14.2 to 15.8 by axis.", "Aligned by the mean electrostatic potential, HSE06's valence-band top lies 0.57 eV below r²SCAN's, and its conduction-band bottom 0.21 eV above r²SCAN's, whose gap is 3.34 eV with the supercell's settings. Unless it is said below, a deep level stays put while those edges move, so its depth changes by that edge's shift.", "The formation energies and levels are from single points in our DFT code with r²SCAN, at the same k-point, on the structures that VASP relaxed: the perfect cell's and the defect's at charges of +3, +2, +1, 0, −1, −2 and −3, and also as the trapped hole distorts it. The elements' energies are our DFT code's too, as the chemical potentials are. The structures, the spins, the orbitals that decide which states count and the relaxation that follows a capture are VASP's. So are r²SCAN's own gap and band edges above. The further structures were compared by VASP's energies too.", "The level (−1/−3) takes more than one electron at once (negative U), and there the charge −2 lies 0.39 eV higher.", "At a charge of −3, it has 1 Si at 1.69 Å and 1 Ba at 2.39 Å, and one N atom has moved 1.1 Å away from it. At a charge of −1, it has 1 N at 1.52 Å. At a charge of 0, with one unpaired electron and 61% of the atoms' spin on one N, it has 1 N at 1.39 Å. At a charge of +1, with two unpaired electrons and 58% of the atoms' spin on one N, it has 1 N at 1.30 Å. At a charge of +2, with one unpaired electron and 57% of the atoms' spin on one N, it has 1 N at 1.21 Å.", "At a charge of +3 it or the atoms near it can rearrange, but the best such structure that was found misses being stable by 0.67 eV where it comes nearest: it has 2 N at 1.32 to 1.38 Å, and one Ba atom has moved 0.8 Å away from it.", "From its element at 0 K, whatever else that would form, it costs 1.03 eV less.", "At a charge of 0 the defect can capture an electron from the conduction-band bottom, which frees 2.32 eV. The atoms then move, by 2.6 amu^½ Å in mass-weighted distance, and give 0.70 eV to phonons, so the emission peaks at 1.63 eV. Of that relaxation, 0.26 eV is the correction for the cell's size, mostly for the ions' polarisation beyond it. The motion and its forces are only those within the cell. By the forces that set off that motion, the phonons' mean energy is 80 meV, and so the Huang–Rhys factor is 8.7. That makes the band 0.55 eV wide at half its height in the cold, and 0.58 eV at 300 K. The two states' parabolas cross 0.95 eV up, which is the classical barrier to capture without light. Any error in HSE06's gap passes into these energies. Stiff modes rule the phonons' mean energy, so the Huang–Rhys factor is a lower bound. In our tests in GaN, this method's emission peaks were 0.15 to 0.9 eV too low.", "That near the valence-band top, and at so high a charge, (+2/+1) may not lie in the gap at all, given the error of the correction for the cell's size. Its structures include those of a second search, for the crystal's doping limits, which chooses its own starting structures and charges. That search found the best at a charge of +1. The best structure at a charge of −3 came from the search for a trapped hole, one of whose distortions stays when the hole is taken out. That search was then made again. Each of those new best structures, as PBEsol had it, was also relaxed at the charges beside its own, which gave no clearly lower state in which the defect holds its charge. Such a structure was kept in place of the first search's only if r²SCAN put it over 0.05 eV lower, both with and without the size correction and the band edges' moves. At a charge of +1 the first search and these further runs gave structures of different spins, and there r²SCAN, and not PBEsol, chose between them. As a check, the structure that traps the hole was relaxed in r²SCAN without it, at a charge of −3. It ended level with the state that is counted, or 0.01 eV above it with the size correction. As a check on the capture, its final charge was relaxed in r²SCAN from the initial charge's structure. It ended level with the state that is counted.", "N₂ is taken as no richer than at 1000 K and 1 bar, and all else is at 0 K. With the Fermi level less than 0.30 eV below the conduction-band bottom its energy is below zero, so it would form until it had pushed the Fermi level back.", "The level (+2/+1) lies inside r²SCAN's own valence band, and would leave the gap if it moved with that edge to HSE06's. Each charge's spin was chosen at a k-point that splits degenerate levels, and in PBEsol unless another came close there, so a higher one may be the true one. Only its likeliest places were calculated, so a lower one may have been missed. Only the nearest neighbours are listed, so longer bonds may be left out. HSE06 often makes so wide a gap too narrow, by a few tenths of an eV or, in the widest, by over 2 eV, so levels may lie further from one edge or both than is given, and one just inside the true gap may be missed. The edges' error also passes into the formation energies of charged states, and of those with a shallow or localised carrier."]}, "run_times": {"this_property": ["Our DFT code, r²SCAN single point, 10 runs: from 7 s (16 atoms, 45 k-points) to 76 s (65 atoms, 1 k-point, spin-polarised, charged cell) on 4 vCPUs, summing to 6.8 min.", "Our DFT code, HSE06 single point with band energies (16 atoms, 32 k-points, bands at 4 k-points): 44 s on 16 vCPUs (AMD EPYC).", "Our DFT code, r²SCAN single point with band energies, 2 runs (16 atoms, 90 k-points): 12 s (bands at 4 k-points) and 14 s (bands at 14 k-points) on 4 vCPUs.", "Our DFT code, r²SCAN DFPT Γ-point phonons, permittivity and Born charges with their ground state (16 atoms, 45 k-points, further k-points of its own for the field's response): 33 s on 16 vCPUs (AMD EPYC).", "pydefect, finite-size charge corrections, 59 runs: 2 to 6 s each on 4 vCPUs, summing to 3.1 min.", "A calculation may also rest on runs that weren't added for it.", "Its runs, timed or not, include those on the perfect crystal, and any on an element, but not those behind its hull of competing phases."]}}